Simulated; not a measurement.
{"series": "Atoms on a site of B, beside an adatom of H, in monolayer h-BN", "what_changes": "what is put in", "about": "These values are gathered from the members' own records, and the series may have further members that aren't given here. A pair of members is compared in the methods that have both. The methods disagree on it if two put it in opposite orders, each by more than any stated margin, and it's otherwise too close to tell if one is within that margin. Signs are counted likewise. A percentage is null where the mean size is within the margin. Agreement between methods doesn't show that they're right.", "quantities": [{"quantity": "the neutral defect's formation energy, with every element from its own phase, in eV", "methods_and_checks": ["Plane-wave DFT, of single defects or pairs in free-standing monolayers, in cells of 72 to 252 sites at Γ, with no spin–orbit coupling. Each charge's lowest shape and spin was searched for, and charged cells are corrected to a lone defect. HSE06, r²SCAN+rVV10 and rev-vdW-DF2 are relaxed on their own lattices. The screened hybrid, whose exact exchange follows the sheet's screening, is a single point on HSE06's structure. X_Y is X on a site of Y, v a vacancy, ad an adatom and i an interstitial. The levels missed their lab check, by about 15% of the gap against 12 that were measured on substrates, and ordered those no better than chance. HSE06's type of doping was right in 24 of 26 cases. No formation energy was checked against a measurement."], "members": [{"member": "v_B–H_ad", "HSE06": 7.63, "r²SCAN+rVV10": 7.3, "rev-vdW-DF2": 7.33}, {"member": "Be_B–H_ad", "note": "The defect bends or strains the whole cell, so its energies depend on the cell's size, and a substrate would change them.", "HSE06": 1.84, "r²SCAN+rVV10": 1.79, "rev-vdW-DF2": 1.75}, {"member": "C_B–H_ad", "HSE06": 3.12, "r²SCAN+rVV10": 3.22, "rev-vdW-DF2": 3.09}, {"member": "O_B–H_ad", "note": "At the charge 0 the same atoms were 0.9 eV lower as another defect, in HSE06, which isn't counted. The defect bends or strains the whole cell, so its energies depend on the cell's size, and a substrate would change them.", "HSE06": 5.46, "r²SCAN+rVV10": 5.31, "rev-vdW-DF2": 5.03}, {"member": "Na_B–H_ad", "HSE06": 5.18, "r²SCAN+rVV10": 4.72, "rev-vdW-DF2": 4.64}, {"member": "Mg_B–H_ad", "note": "The defect bends or strains the whole cell, so its energies depend on the cell's size, and a substrate would change them.", "HSE06": 3.84, "r²SCAN+rVV10": 3.65, "rev-vdW-DF2": 3.56}, {"member": "Si_B–H_ad", "note": "The defect bends or strains the whole cell, so its energies depend on the cell's size, and a substrate would change them.", "HSE06": 1.29, "r²SCAN+rVV10": 1.19, "rev-vdW-DF2": 1.3}, {"member": "P_B–H_ad", "note": "The defect bends or strains the whole cell, so its energies depend on the cell's size, and a substrate would change them.", "HSE06": 4.34, "r²SCAN+rVV10": 4.27, "rev-vdW-DF2": 4.35}, {"member": "V_B–H_ad", "note": "Its reservoir is a metal that HSE06 suits poorly. The defect bends or strains the whole cell, so its energies depend on the cell's size, and a substrate would change them.", "HSE06": 3.44, "r²SCAN+rVV10": 3.87, "rev-vdW-DF2": 4.12}, {"member": "Cu_B–H_ad", "note": "The defect bends or strains the whole cell, so its energies depend on the cell's size, and a substrate would change them.", "HSE06": 6.28, "r²SCAN+rVV10": 6.46, "rev-vdW-DF2": 6.3}, {"member": "Zn_B–H_ad", "note": "The defect bends or strains the whole cell, so its energies depend on the cell's size, and a substrate would change them.", "HSE06": 5.07, "r²SCAN+rVV10": 5.08, "rev-vdW-DF2": 4.96}, {"member": "Ga_B–H_ad", "note": "The defect bends or strains the whole cell, so its energies depend on the cell's size, and a substrate would change them.", "HSE06": 4.73, "r²SCAN+rVV10": 4.61, "rev-vdW-DF2": 4.63}, {"member": "Ge_B–H_ad", "note": "The defect bends or strains the whole cell, so its energies depend on the cell's size, and a substrate would change them.", "HSE06": 3.54, "r²SCAN+rVV10": 3.5, "rev-vdW-DF2": 3.55}, {"member": "As_B–H_ad", "note": "The defect bends or strains the whole cell, so its energies depend on the cell's size, and a substrate would change them.", "HSE06": 4.89, "r²SCAN+rVV10": 4.85, "rev-vdW-DF2": 4.82}, {"member": "Nb_B–H_ad", "note": "The defect bends or strains the whole cell, so its energies depend on the cell's size, and a substrate would change them.", "HSE06": 4.85, "r²SCAN+rVV10": 4.99, "rev-vdW-DF2": 5.1}, {"member": "Ag_B–H_ad", "note": "The defect bends or strains the whole cell, so its energies depend on the cell's size, and a substrate would change them.", "HSE06": 7.41, "r²SCAN+rVV10": 7.41, "rev-vdW-DF2": 7.13}, {"member": "Cd_B–H_ad", "note": "The defect bends or strains the whole cell, so its energies depend on the cell's size, and a substrate would change them.", "HSE06": 6.34, "r²SCAN+rVV10": 6.31, "rev-vdW-DF2": 6.13}, {"member": "In_B–H_ad", "note": "The defect bends or strains the whole cell, so its energies depend on the cell's size, and a substrate would change them.", "HSE06": 5.56, "r²SCAN+rVV10": 5.34, "rev-vdW-DF2": 5.39}, {"member": "Sn_B–H_ad", "note": "The defect bends or strains the whole cell, so its energies depend on the cell's size, and a substrate would change them.", "HSE06": 4.36, "r²SCAN+rVV10": 4.19, "rev-vdW-DF2": 4.02}, {"member": "Sb_B–H_ad", "note": "The defect bends or strains the whole cell, so its energies depend on the cell's size, and a substrate would change them.", "HSE06": 5.17, "r²SCAN+rVV10": 5.06, "rev-vdW-DF2": 5.01}, {"member": "Ta_B–H_ad", "note": "The defect bends or strains the whole cell, so its energies depend on the cell's size, and a substrate would change them.", "HSE06": 5.06, "r²SCAN+rVV10": 5.12, "rev-vdW-DF2": 5.17}, {"member": "Re_B–H_ad", "note": "Its reservoir is a metal that HSE06 suits poorly. The defect bends or strains the whole cell, so its energies depend on the cell's size, and a substrate would change them.", "HSE06": 7.45, "r²SCAN+rVV10": 7.7, "rev-vdW-DF2": 7.64}, {"member": "Pb_B–H_ad", "note": "The defect bends or strains the whole cell, so its energies depend on the cell's size, and a substrate would change them.", "HSE06": 4.66, "r²SCAN+rVV10": 4.5, "rev-vdW-DF2": 4.46}, {"member": "Bi_B–H_ad", "note": "The defect bends or strains the whole cell, so its energies depend on the cell's size, and a substrate would change them.", "HSE06": 5.54, "r²SCAN+rVV10": 5.38, "rev-vdW-DF2": 5.33}], "agreement": {"margin": 0.1, "all methods": {"on_each_member's_sign": {"agree": 24, "disagree": 0}, "on_each_pair's_order": {"agree": 246, "disagree": 10, "too_close_to_tell": 20}}, "r²SCAN+rVV10 against HSE06": {"on_each_member's_sign": {"agree": 24, "disagree": 0}, "on_each_pair's_order": {"agree": 254, "disagree": 7, "too_close_to_tell": 15}, "mean_difference": -0.0513, "mean_absolute_difference_as_percent_of_the_mean_size": 3.0, "mean_absolute_difference_in_changes_between_members_as_percent_of_their_mean_size": 11.7}, "rev-vdW-DF2 against HSE06": {"on_each_member's_sign": {"agree": 24, "disagree": 0}, "on_each_pair's_order": {"agree": 247, "disagree": 9, "too_close_to_tell": 20}, "mean_difference": -0.0933, "mean_absolute_difference_as_percent_of_the_mean_size": 4.1, "mean_absolute_difference_in_changes_between_members_as_percent_of_their_mean_size": 15.2}}}, {"quantity": "the (+1/0) level, in eV above the middle of each method's own gap", "methods_and_checks": ["Plane-wave DFT, of single defects or pairs in free-standing monolayers, in cells of 72 to 252 sites at Γ, with no spin–orbit coupling. Each charge's lowest shape and spin was searched for, and charged cells are corrected to a lone defect. HSE06, r²SCAN+rVV10 and rev-vdW-DF2 are relaxed on their own lattices. The screened hybrid, whose exact exchange follows the sheet's screening, is a single point on HSE06's structure. X_Y is X on a site of Y, v a vacancy, ad an adatom and i an interstitial. The levels missed their lab check, by about 15% of the gap against 12 that were measured on substrates, and ordered those no better than chance. HSE06's type of doping was right in 24 of 26 cases. No formation energy was checked against a measurement."], "members": [{"member": "v_B–H_ad", "note": "No such level was found in or near the gap."}, {"member": "Be_B–H_ad", "note": "No such level was found in or near the gap."}, {"member": "C_B–H_ad", "note": "HSE06's gap is 5.67 eV. At the charge +1, r²SCAN+rVV10 has another shape or spin than HSE06, and rev-vdW-DF2 starts from that. At the charge +1 the carrier is lower when spread over the cell in r²SCAN+rVV10, where a higher state that holds it is counted. In HSE06 the charge +1 is never the lowest (negative U).", "HSE06": -3.41, "screened hybrid": -3.35, "r²SCAN+rVV10": -3.6, "rev-vdW-DF2": -3.29}, {"member": "O_B–H_ad", "note": "HSE06's gap is 5.67 eV. At the charge 0 the same atoms were 0.9 eV lower as another defect, in HSE06, which isn't counted.", "HSE06": -3.14, "screened hybrid": -3.04, "r²SCAN+rVV10": -3.13, "rev-vdW-DF2": -2.73}, {"member": "Na_B–H_ad", "note": "HSE06's gap is 5.67 eV.", "HSE06": -2.71, "screened hybrid": -2.43, "r²SCAN+rVV10": -2.95, "rev-vdW-DF2": -2.7}, {"member": "Mg_B–H_ad", "note": "HSE06's gap is 5.67 eV.", "HSE06": -3.16, "screened hybrid": -3.03, "r²SCAN+rVV10": -3.04, "rev-vdW-DF2": -2.65}, {"member": "Si_B–H_ad", "note": "HSE06's gap is 5.67 eV. At the charge +1 the carrier is lower when spread over the cell in HSE06 and r²SCAN+rVV10, where a higher state that holds it is counted.", "HSE06": -4.02, "screened hybrid": -3.81, "r²SCAN+rVV10": -4.29, "rev-vdW-DF2": -4.03}, {"member": "P_B–H_ad", "note": "HSE06's gap is 5.67 eV.", "HSE06": 0.64, "screened hybrid": 0.84, "r²SCAN+rVV10": 0.27, "rev-vdW-DF2": 0.36}, {"member": "V_B–H_ad", "note": "HSE06's gap is 5.67 eV. At the charge +1, r²SCAN+rVV10 has another shape or spin than HSE06, and rev-vdW-DF2 starts from that.", "HSE06": -1.93, "screened hybrid": -1.67, "r²SCAN+rVV10": -1.94, "rev-vdW-DF2": -1.48}, {"member": "Cu_B–H_ad", "note": "HSE06's gap is 5.67 eV.", "HSE06": -3.1, "screened hybrid": -2.9, "r²SCAN+rVV10": -3.0}, {"member": "Zn_B–H_ad", "note": "HSE06's gap is 5.67 eV.", "HSE06": -3.3, "screened hybrid": -3.29, "r²SCAN+rVV10": -3.11}, {"member": "Ga_B–H_ad", "note": "HSE06's gap is 5.67 eV.", "HSE06": -1.74, "screened hybrid": -1.66, "r²SCAN+rVV10": -2.14, "rev-vdW-DF2": -1.9}, {"member": "Ge_B–H_ad", "note": "HSE06's gap is 5.67 eV.", "HSE06": -3.33, "screened hybrid": -3.15, "r²SCAN+rVV10": -3.55, "rev-vdW-DF2": -3.01}, {"member": "As_B–H_ad", "note": "HSE06's gap is 5.67 eV.", "HSE06": -1.01, "screened hybrid": -0.86, "r²SCAN+rVV10": -1.36, "rev-vdW-DF2": -1.12}, {"member": "Nb_B–H_ad", "note": "HSE06's gap is 5.67 eV.", "HSE06": -1.04, "screened hybrid": -0.91, "r²SCAN+rVV10": -1.2, "rev-vdW-DF2": -0.87}, {"member": "Ag_B–H_ad", "note": "HSE06's gap is 5.67 eV. At the charge +1, r²SCAN+rVV10 has another shape or spin than HSE06, and rev-vdW-DF2 starts from that.", "HSE06": -3.0, "screened hybrid": -2.75, "r²SCAN+rVV10": -3.11, "rev-vdW-DF2": -2.72}, {"member": "Cd_B–H_ad", "note": "HSE06's gap is 5.67 eV.", "HSE06": -3.06, "screened hybrid": -2.88, "r²SCAN+rVV10": -3.01, "rev-vdW-DF2": -2.65}, {"member": "In_B–H_ad", "note": "HSE06's gap is 5.67 eV. At the charge +1, r²SCAN+rVV10 has another shape or spin than HSE06, and rev-vdW-DF2 starts from that.", "HSE06": -3.0, "screened hybrid": -2.96, "r²SCAN+rVV10": -3.11}, {"member": "Sn_B–H_ad", "note": "HSE06's gap is 5.67 eV.", "HSE06": -3.36, "screened hybrid": -3.24}, {"member": "Sb_B–H_ad", "note": "HSE06's gap is 5.67 eV.", "HSE06": -1.24, "screened hybrid": -1.1, "r²SCAN+rVV10": -1.56, "rev-vdW-DF2": -1.33}, {"member": "Ta_B–H_ad", "note": "HSE06's gap is 5.67 eV.", "HSE06": -0.44, "screened hybrid": -0.29, "r²SCAN+rVV10": -0.64, "rev-vdW-DF2": -0.37}, {"member": "Re_B–H_ad", "note": "HSE06's gap is 5.67 eV.", "HSE06": -1.21, "screened hybrid": -0.98, "r²SCAN+rVV10": -1.31, "rev-vdW-DF2": -1.19}, {"member": "Pb_B–H_ad", "note": "HSE06's gap is 5.67 eV.", "HSE06": -3.21, "screened hybrid": -3.05, "r²SCAN+rVV10": -3.09, "rev-vdW-DF2": -2.69}, {"member": "Bi_B–H_ad", "note": "HSE06's gap is 5.67 eV.", "HSE06": -1.45, "screened hybrid": -1.34, "r²SCAN+rVV10": -1.76, "rev-vdW-DF2": -1.51}], "agreement": {"margin": 0.1, "all methods": {"on_each_member's_sign": {"agree": 22, "disagree": 0}, "on_each_pair's_order": {"agree": 185, "disagree": 3, "too_close_to_tell": 43}}, "screened hybrid against HSE06": {"on_each_member's_sign": {"agree": 22, "disagree": 0}, "on_each_pair's_order": {"agree": 203, "disagree": 0, "too_close_to_tell": 28}, "mean_difference": 0.153, "mean_absolute_difference_as_percent_of_the_mean_size": 6.4, "mean_absolute_difference_in_changes_between_members_as_percent_of_their_mean_size": 6.2}, "r²SCAN+rVV10 against HSE06": {"on_each_member's_sign": {"agree": 21, "disagree": 0}, "on_each_pair's_order": {"agree": 174, "disagree": 1, "too_close_to_tell": 35}, "mean_difference": -0.132, "mean_absolute_difference_as_percent_of_the_mean_size": 8.0, "mean_absolute_difference_in_changes_between_members_as_percent_of_their_mean_size": 15.5}, "rev-vdW-DF2 against HSE06": {"on_each_member's_sign": {"agree": 18, "disagree": 0}, "on_each_pair's_order": {"agree": 132, "disagree": 1, "too_close_to_tell": 20}, "mean_difference": 0.143, "mean_absolute_difference_as_percent_of_the_mean_size": 10.1, "mean_absolute_difference_in_changes_between_members_as_percent_of_their_mean_size": 20.3}}}, {"quantity": "the (0/-1) level, in eV above the middle of each method's own gap", "methods_and_checks": ["Plane-wave DFT, of single defects or pairs in free-standing monolayers, in cells of 72 to 252 sites at Γ, with no spin–orbit coupling. Each charge's lowest shape and spin was searched for, and charged cells are corrected to a lone defect. HSE06, r²SCAN+rVV10 and rev-vdW-DF2 are relaxed on their own lattices. The screened hybrid, whose exact exchange follows the sheet's screening, is a single point on HSE06's structure. X_Y is X on a site of Y, v a vacancy, ad an adatom and i an interstitial. The levels missed their lab check, by about 15% of the gap against 12 that were measured on substrates, and ordered those no better than chance. HSE06's type of doping was right in 24 of 26 cases. No formation energy was checked against a measurement."], "members": [{"member": "v_B–H_ad", "note": "HSE06's gap is 5.67 eV.", "HSE06": -0.4, "screened hybrid": -0.05, "r²SCAN+rVV10": -0.7, "rev-vdW-DF2": -0.76}, {"member": "Be_B–H_ad", "note": "HSE06's gap is 5.67 eV. At the charge -1, r²SCAN+rVV10 has another shape or spin than HSE06, and rev-vdW-DF2 starts from that.", "HSE06": 2.83, "screened hybrid": 3.06, "r²SCAN+rVV10": 2.41, "rev-vdW-DF2": 2.57}, {"member": "C_B–H_ad", "note": "HSE06's gap is 5.67 eV. In rev-vdW-DF2 electrons reach far into the cell's vacuum, so that state may not be bound. At the charge -1 the carrier is lower when spread over the cell in HSE06, where a higher state that holds it is counted.", "HSE06": 3.61, "screened hybrid": 3.82, "r²SCAN+rVV10": 3.16, "rev-vdW-DF2": 3.17}, {"member": "O_B–H_ad", "note": "HSE06's gap is 5.67 eV. At the charge 0 the same atoms were 0.9 eV lower as another defect, in HSE06, which isn't counted.", "HSE06": 1.25, "screened hybrid": 1.36, "r²SCAN+rVV10": 0.87, "rev-vdW-DF2": 1.1}, {"member": "Na_B–H_ad", "note": "HSE06's gap is 5.67 eV.", "HSE06": 0.09, "screened hybrid": 0.29, "r²SCAN+rVV10": -0.05, "rev-vdW-DF2": 0.12}, {"member": "Mg_B–H_ad", "note": "HSE06's gap is 5.67 eV.", "HSE06": 1.58, "screened hybrid": 1.79, "r²SCAN+rVV10": 1.22, "rev-vdW-DF2": 1.35}, {"member": "Si_B–H_ad", "note": "No such level was found in or near the gap."}, {"member": "P_B–H_ad", "note": "HSE06's gap is 5.67 eV.", "HSE06": 0.97, "screened hybrid": 1.24, "r²SCAN+rVV10": 0.69, "rev-vdW-DF2": 0.63}, {"member": "V_B–H_ad", "note": "HSE06's gap is 5.67 eV.", "HSE06": 0.94, "screened hybrid": 1.06, "r²SCAN+rVV10": 0.9, "rev-vdW-DF2": 1.27}, {"member": "Cu_B–H_ad", "note": "HSE06's gap is 5.67 eV.", "HSE06": 0.79, "screened hybrid": 1.07, "r²SCAN+rVV10": 0.64, "rev-vdW-DF2": 0.6}, {"member": "Zn_B–H_ad", "note": "HSE06's gap is 5.67 eV.", "HSE06": 1.4, "screened hybrid": 1.56, "r²SCAN+rVV10": 1.01, "rev-vdW-DF2": 1.17}, {"member": "Ga_B–H_ad", "note": "HSE06's gap is 5.67 eV.", "HSE06": -0.22, "screened hybrid": 0.0, "r²SCAN+rVV10": -0.55, "rev-vdW-DF2": -0.36}, {"member": "Ge_B–H_ad", "note": "HSE06's gap is 5.67 eV.", "HSE06": 2.93, "screened hybrid": 3.16, "r²SCAN+rVV10": 2.53, "rev-vdW-DF2": 2.41}, {"member": "As_B–H_ad", "note": "HSE06's gap is 5.67 eV.", "HSE06": 1.52, "screened hybrid": 1.77, "r²SCAN+rVV10": 1.19, "rev-vdW-DF2": 1.24}, {"member": "Nb_B–H_ad", "note": "HSE06's gap is 5.67 eV.", "HSE06": 1.81, "screened hybrid": 1.96, "r²SCAN+rVV10": 1.55, "rev-vdW-DF2": 1.77}, {"member": "Ag_B–H_ad", "note": "HSE06's gap is 5.67 eV.", "HSE06": 0.13, "screened hybrid": 0.34, "r²SCAN+rVV10": 0.05, "rev-vdW-DF2": 0.17}, {"member": "Cd_B–H_ad", "note": "HSE06's gap is 5.67 eV.", "HSE06": 0.5, "screened hybrid": 0.62, "r²SCAN+rVV10": 0.1, "rev-vdW-DF2": 0.32}, {"member": "In_B–H_ad", "note": "HSE06's gap is 5.67 eV.", "HSE06": 0.13, "screened hybrid": 0.39, "r²SCAN+rVV10": -0.15, "rev-vdW-DF2": -0.18}, {"member": "Sn_B–H_ad", "note": "HSE06's gap is 5.67 eV.", "HSE06": 2.06, "screened hybrid": 2.24, "r²SCAN+rVV10": 1.71, "rev-vdW-DF2": 1.86}, {"member": "Sb_B–H_ad", "note": "HSE06's gap is 5.67 eV.", "HSE06": 1.61, "screened hybrid": 1.87, "r²SCAN+rVV10": 1.33, "rev-vdW-DF2": 1.35}, {"member": "Ta_B–H_ad", "note": "HSE06's gap is 5.67 eV. In rev-vdW-DF2 electrons reach far into the cell's vacuum, so that state may not be bound.", "HSE06": 2.38, "screened hybrid": 2.57, "r²SCAN+rVV10": 2.1, "rev-vdW-DF2": 2.22}, {"member": "Re_B–H_ad", "note": "HSE06's gap is 5.67 eV.", "HSE06": 1.93, "screened hybrid": 2.21, "r²SCAN+rVV10": 1.71, "rev-vdW-DF2": 1.68}, {"member": "Pb_B–H_ad", "note": "HSE06's gap is 5.67 eV.", "HSE06": 1.89, "screened hybrid": 2.04, "r²SCAN+rVV10": 1.54, "rev-vdW-DF2": 1.7}, {"member": "Bi_B–H_ad", "note": "HSE06's gap is 5.67 eV.", "HSE06": 1.51, "screened hybrid": 1.77, "r²SCAN+rVV10": 1.25, "rev-vdW-DF2": 1.26}], "agreement": {"margin": 0.1, "all methods": {"on_each_member's_sign": {"agree": 17, "disagree": 1, "too_close_to_tell": 5}, "on_each_pair's_order": {"agree": 223, "disagree": 3, "too_close_to_tell": 27}}, "screened hybrid against HSE06": {"on_each_member's_sign": {"agree": 20, "disagree": 0, "too_close_to_tell": 3}, "on_each_pair's_order": {"agree": 236, "disagree": 0, "too_close_to_tell": 17}, "mean_difference": 0.213, "mean_absolute_difference_as_percent_of_the_mean_size": 15.1, "mean_absolute_difference_in_changes_between_members_as_percent_of_their_mean_size": 5.8}, "r²SCAN+rVV10 against HSE06": {"on_each_member's_sign": {"agree": 19, "disagree": 1, "too_close_to_tell": 3}, "on_each_pair's_order": {"agree": 236, "disagree": 0, "too_close_to_tell": 17}, "mean_difference": -0.293, "mean_absolute_difference_as_percent_of_the_mean_size": 20.7, "mean_absolute_difference_in_changes_between_members_as_percent_of_their_mean_size": 10.1}, "rev-vdW-DF2 against HSE06": {"on_each_member's_sign": {"agree": 21, "disagree": 1, "too_close_to_tell": 1}, "on_each_pair's_order": {"agree": 228, "disagree": 1, "too_close_to_tell": 24}, "mean_difference": -0.199, "mean_absolute_difference_as_percent_of_the_mean_size": 16.6, "mean_absolute_difference_in_changes_between_members_as_percent_of_their_mean_size": 15.2}}}]}